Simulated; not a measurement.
{"what": "the N 1s, Si 2p and O 1s XPS lines at a defect", "defect": "interstitial H", "place": "3.8 Å into the amorphous SiO₂ from interface 2, 4H-SiC(11-20) under nitrided SiO₂", "stack": "nitrided SiO₂ on 4H-SiC(11-20)", "series": ["XPS lines: interstitial H in a stack of nitrided SiO₂ on 4H-SiC(11-20), by its depth at interface 2, 4H-SiC(11-20) under nitrided SiO₂"], "model": "The clean cell has 251 atoms and is 10.7 × 10.1 Å in the plane. It repeats 15 Å of 4H-SiC and 12 Å of amorphous SiO₂, with no vacuum. In the plane the 4H-SiC has r²SCAN's lattice constant (a = 3.078 Å). The film is one small, fully bonded network of about 2.3 g/cm³, which stands in for the glass. Each face has seven Si–O and one C–Si bonds to the film, with six threefold N atoms in place of C. The cell is one of 48 networks that were annealed by switching bonds under a model of springs, with four H atoms on chosen sorts of site. The learned potential PET-MAD relaxed the lowest, and r²SCAN chose among eight for a low energy, a clean gap, a small field in the channel and a usual density. The cell was aged until 47 anneals and pushes with PET-MAD proposed nothing that r²SCAN put 0.01 eV lower. r²SCAN then relaxed its atoms and its period. A real interface has many local structures, and this is only one.", "method": "XPS binding energies by ΔSCF in VASP 6.6.1, with plane waves to 420 eV and PAW potentials, in the screened hybrid HSE06, the meta-GGA r²SCAN and the GGA PBEsol, each self-consistent. A binding energy is the total energy with one core electron taken from one atom, less the ground state's, with the atoms held. The valence electrons relax about the hole. The hole is spherical and has no spin, and the other core electrons are frozen, so there are no multiplets, spin–orbit splittings, satellites or widths. The structures were relaxed beforehand in our DFT code's HSE06. The runs have the one k-point (¼, ¼, ¼). The electron leaves the cell, and the hole's periodic images are removed by this study's own solution of Komsa and Pasquarello's model, with the layers' calculated optical permittivities. That leaves a lone hole at its nearest interface, with the thick layer on each side going on for ever, and with any layer of under 8.5 Å between them as it is. No layer has free carriers. The defect has the lowest form that a search found near its site, from starts that were built by rule or proposed by learned potentials. It's named as it was built, and its bonds show what it became. Only a few of the added and near atoms have a hole. Most near ones were picked for a bond to an added atom or for the largest change of their potential in our DFT code, so they aren't typical. Each charge has the spin that a search for lower electronic states found in our DFT code, and keeps it with the hole. Of the charges that stayed at the defect, those given are up to three that HSE06 has lowest as the Fermi level crosses the gap of 4H-SiC, with the one at its top, and the neutral one of a bare O vacancy. None under −4 was tried, and those over +4 only for some impurities and added protons. The defect's own images are removed by that model too, with static permittivities, and its cell is lined up with the clean stack at the far atoms. The PAW files are C, H, N, O and Si_GW. VASP's warning from BRMIX comes once, as a charged cell's run starts from neutral atoms' densities, and is harmless there. Where mixing didn't settle, a run went on by direct minimisation, and any error from FEXCP is that first try's.", "known_errors": "Against measurements, this study's HSE06 values (r²SCAN's at metals) were off on average by 0.32 eV (28.4%) in 55 shifts of atoms at interfaces or defects (with the right sign in 50 of the 51 of 0.3 eV or more), 0.33 eV (12.1%) in 16 shifts between layers (with the right sign in 16 of the 16 of 0.3 eV or more) and 0.42 eV (42% of a typical shift of 1 eV) in 38 lines counted from another element's or from a metal's Fermi level. Our marks are 25% with nine right signs in ten for each of the first two groups, and 0.5 eV for the third. By those, the first misses. Without GeO₂'s values, whose miss led us to change Ge's PAW file, the first group was 0.29 eV (26.6%) off, and the first misses. 49 more measured values have no calculated one. A measured peak's assignment to a bonding is itself often inferred, and some were measured on another shell, as Ga's and Ge's 3d. Of the shifts in the first two groups, Si's 36 were 0.20 eV (10.8%) off; O's 12 were 0.50 eV (32.1%) off. As a test of the frozen core, HSE06's shifts between gas molecules were set against all-electron ΔSCF in PySCF: N 1s was, on average over 5 shifts, 0.07 eV (2%) off; Si 2p was, on average over 5 shifts, 0.26 eV (12%) too large; O 1s was, on average over 15 shifts, 0.02 eV (1%) off. In r²SCAN, a cell of twice the area moved six shifts in three clean stacks by up to 0.04 eV (4% of a shift of 1 eV), and a 4 × 4 mesh of k-points by up to 0.01. A shift between two layers includes this model's interface dipole. Its error can only be judged from the band offsets, which have the functional's own error too. Over this study's defects the size checks average 0.02, 0.03 and 0.07 eV at charges 0, ±1 and ±2 (about 9, 3 and 6% of the initial-state changes), though far-reaching forms have none. At ±3 and ±4, where few have one, the correction for the defect's images averages 0.4 eV (25%). No higher charge has one, so those are the least sure. ", "conventions": "A shift is positive where the binding energy is higher, and counts from a layer's mean line in the clean stack: Si 2p from that of the 4H-SiC and O 1s from that of the amorphous SiO₂. A mean line is that of the layer's regular inner atoms, with their mean initial state and the mean screening of up to three of them. A shift's initial-state part is that of the core's Kohn–Sham level in the ground state, and its final-state part is the rest, which comes from how the hole is screened. Each binding energy is calculated as a difference from the same line in a gas, and put on an absolute scale by the measured N 1s at 405.56 eV in NH₃ (as given in Huang, J. Chem. Theory Comput., 20, 7990, 2024), Si 2p at 107.3 eV in SiH₄ (as given in Ozaki, arXiv:1607.05544, 2016) and O 1s at 539.9 eV in H₂O (as given in Huang, J. Chem. Theory Comput., 20, 7990, 2024). A shift uses no measured value. The valence edge of 4H-SiC is its bulk's, at the layer's middle in the clean stack, in each functional's own bands, and a crystal's includes spin–orbit coupling. Its distance from this cell's last filled level is our DFT code's, with r²SCAN's for PBEsol. A measurement from the Fermi level is higher by that level's height over the edge. An IAO charge is an atom's charge in our DFT code's intrinsic atomic orbitals, in HSE06, without the hole. Atoms keep their numbers in the clean stack. A depth counts from the plane that divides two layers, which an interface's own atoms can lie on either side of. Both interfaces are 4H-SiC(11-20) under nitrided SiO₂. Added atoms follow the last. A change is an atom's binding energy with the defect, less its own in the clean stack. Places in Å count from the defect's centre, with z across the layers. A size check is what a cell of twice the area, relaxed again, would add to a line's initial-state part, going by the potential at that atom in our DFT code's HSE06. The values don't include it.", "mean_lines_of_the_clean_stack": [{"line": "Si 2p", "layer": "4H-SiC", "inner_atoms": 48, "of_which_a_hole_counts_in_the_mean": 1, "shift_eV": "the zero", "Si 2p binding energy from the valence edge of 4H-SiC, eV": {"HSE06": 99.26, "r²SCAN": 99.61, "PBEsol": 99.83}, "standard_deviation_of_their_initial_state_shifts_in_PBEsol_eV": 0.07, "slope_of_the_layer's_initial_state_shifts_along_z_in_PBEsol_eV_per_nm": 0.0, "part of the line that is screening by the other layers, in the continuum model, eV": 0.04}, {"line": "Si 2p", "layer": "amorphous SiO₂", "inner_atoms": 16, "of_which_a_hole_counts_in_the_mean": 3, "shift_eV": {"HSE06": 2.8, "r²SCAN": 2.86, "PBEsol": 2.62}, "Si 2p binding energy from the valence edge of 4H-SiC, eV": {"HSE06": 102.06, "r²SCAN": 102.47, "PBEsol": 102.45}, "standard_deviation_of_their_initial_state_shifts_in_PBEsol_eV": 0.14, "slope_of_the_layer's_initial_state_shifts_along_z_in_PBEsol_eV_per_nm": 0.04, "part of the line that is screening by the other layers, in the continuum model, eV": -0.16}, {"line": "O 1s", "layer": "amorphous SiO₂", "inner_atoms": 29, "of_which_a_hole_counts_in_the_mean": 3, "shift_eV": "the zero", "O 1s binding energy from the valence edge of 4H-SiC, eV": {"HSE06": 531.08, "r²SCAN": 531.55, "PBEsol": 531.76}, "standard_deviation_of_their_initial_state_shifts_in_PBEsol_eV": 0.12, "slope_of_the_layer's_initial_state_shifts_along_z_in_PBEsol_eV_per_nm": 0.04, "part of the line that is screening by the other layers, in the continuum model, eV": -0.16}], "the_same_atoms_in_the_clean_stack": [{"atom": "N2", "place": "0.9 Å into the 4H-SiC from interface 2", "bonds_angstrom": {"Si11": 1.759, "Si17": 1.761, "Si1": 1.775}, "bond_angles_degrees": [114, 115, 117], "iao_charge": -1.07, "N 1s binding energy from the valence edge of 4H-SiC, eV": {"HSE06": 395.97, "r²SCAN": 396.35, "PBEsol": 396.69}}, {"atom": "Si173", "place": "3.5 Å into the amorphous SiO₂ from interface 2", "bonds_angstrom": {"O233": 1.604, "O208": 1.61, "O242": 1.629, "O202": 1.642}, "iao_charge": 1.85, "Si 2p shift, eV": {"HSE06": 2.9, "r²SCAN": 2.96, "PBEsol": 2.73}, "parts_of_PBEsol's_shift_eV": {"initial_state": 1.19, "final_state": 1.54}}, {"atom": "O202", "place": "3.8 Å into the amorphous SiO₂ from interface 2", "bonds_angstrom": {"Si189": 1.639, "Si173": 1.642}, "bond_angles_degrees": [123], "iao_charge": -0.91, "O 1s shift, eV": {"HSE06": 0.12, "r²SCAN": 0.1, "PBEsol": 0.12}, "parts_of_PBEsol's_shift_eV": {"initial_state": 0.16, "final_state": -0.04}}], "with_the_defect": [{"charge": "+1", "net_spin_moment_mu_B": 0, "Fermi levels at which our DFT code's HSE06 has it lowest of the charges that stayed at the defect, in eV over the valence edge of 4H-SiC where that layer comes nearest, in a gap of 3.13 eV": [0.0, 2.58], "place": "at interface 2", "new_bonds_angstrom": {"N2–H252": 1.03}, "atoms_with_a_hole": [{"atom": "N2", "which": "bonded to the added H", "place": "0.8 Å into the 4H-SiC from interface 2", "bonds_angstrom": {"H252": 1.028, "Si17": 1.88, "Si11": 1.883, "Si1": 1.898}, "iao_charge": -0.88, "N 1s binding energy from the valence edge of 4H-SiC, eV": {"HSE06": 398.85, "r²SCAN": 399.21, "PBEsol": 399.36}, "change_eV": {"HSE06": 2.88, "r²SCAN": 2.86, "PBEsol": 2.67}, "parts_of_PBEsol's_change_eV": {"initial_state": 2.48, "final_state": 0.19}, "size_check_eV": -0.01}, {"atom": "Si173", "which": "5.2 Å from the defect's centre", "place": "3.5 Å into the amorphous SiO₂ from interface 2", "bonds_angstrom": {"O208": 1.604, "O233": 1.604, "O242": 1.638, "O202": 1.64}, "iao_charge": 1.86, "Si 2p shift, eV": {"HSE06": 3.25, "r²SCAN": 3.31, "PBEsol": 3.05}, "parts_of_PBEsol's_shift_eV": {"initial_state": 1.51, "final_state": 1.54}, "change_eV": {"HSE06": 0.35, "r²SCAN": 0.35, "PBEsol": 0.32}, "parts_of_PBEsol's_change_eV": {"initial_state": 0.32, "final_state": 0.0}, "size_check_eV": -0.02}, {"atom": "O202", "which": "5.3 Å from the defect's centre", "place": "3.8 Å into the amorphous SiO₂ from interface 2", "bonds_angstrom": {"Si189": 1.639, "Si173": 1.64}, "bond_angles_degrees": [123], "iao_charge": -0.91, "O 1s shift, eV": {"HSE06": 0.48, "r²SCAN": 0.46, "PBEsol": 0.45}, "parts_of_PBEsol's_shift_eV": {"initial_state": 0.47, "final_state": -0.02}, "change_eV": {"HSE06": 0.36, "r²SCAN": 0.36, "PBEsol": 0.33}, "parts_of_PBEsol's_change_eV": {"initial_state": 0.31, "final_state": 0.02}, "size_check_eV": -0.03}], "near_atoms_angstrom": {"H252": [0.0, 0.0, 0.0], "N2": [-0.51, -0.35, 0.82], "O206": [0.26, 2.27, -0.52], "Si17": [0.44, 0.29, 2.31], "Si11": [-2.22, 0.42, 0.72], "Si1": [-0.46, -2.24, 0.68], "O213": [2.44, -0.44, -0.45], "H164": [-1.2, -2.44, -0.58], "O210": [-2.74, 0.09, -0.77], "Si5": [-0.48, 2.84, 0.82], "N12": [-2.07, 2.13, 0.95], "C18": [0.46, 2.15, 2.27], "C22": [2.17, -0.37, 2.27], "C8": [1.31, -2.9, 0.61], "Si176": [2.42, -2.07, -0.72], "Si3": [3.18, 0.27, 0.83], "O229": [-0.42, -1.53, -3.09], "Si173": [3.3, 1.83, -3.51], "O202": [3.68, 0.26, -3.8]}, "PBEsol's initial-state changes of the near atoms' lines, with no hole, eV": {"N2 1s": 2.48, "O206 1s": 0.72, "Si17 2p": 0.89, "Si11 2p": 0.95, "Si1 2p": 0.98, "O213 1s": 0.67, "O210 1s": 0.69, "Si5 2p": 0.6, "N12 1s": 0.63, "C18 1s": 0.58, "C22 1s": 0.56, "C8 1s": 0.59, "Si176 2p": 0.52, "Si3 2p": 0.51, "O229 1s": 0.41}}, {"charge": "−1", "net_spin_moment_mu_B": 0, "Fermi levels at which our DFT code's HSE06 has it lowest of the charges that stayed at the defect, in eV over the valence edge of 4H-SiC where that layer comes nearest, in a gap of 3.13 eV": [2.59, 3.13], "place": "3.5 Å into the amorphous SiO₂ from interface 2", "new_bonds_angstrom": {"Si173–H252": 1.49}, "atoms_with_a_hole": [{"atom": "N2", "which": "5.1 Å from the defect's centre", "place": "0.9 Å into the 4H-SiC from interface 2", "bonds_angstrom": {"Si17": 1.755, "Si11": 1.76, "Si1": 1.772}, "bond_angles_degrees": [115, 115, 116], "iao_charge": -1.07, "N 1s binding energy from the valence edge of 4H-SiC, eV": {"HSE06": 395.62, "r²SCAN": 396.0, "PBEsol": 396.37}, "change_eV": {"HSE06": -0.34, "r²SCAN": -0.34, "PBEsol": -0.31}, "parts_of_PBEsol's_change_eV": {"initial_state": -0.34, "final_state": 0.03}, "size_check_eV": 0.04}, {"atom": "Si173", "which": "bonded to the added H", "place": "3.5 Å into the amorphous SiO₂ from interface 2", "bonds_angstrom": {"H252": 1.491, "O208": 1.669, "O202": 1.738, "O233": 1.739, "O242": 1.755}, "iao_charge": 1.53, "Si 2p shift, eV": {"HSE06": 0.6, "r²SCAN": 0.69, "PBEsol": 0.55}, "parts_of_PBEsol's_shift_eV": {"initial_state": -0.75, "final_state": 1.3}, "change_eV": {"HSE06": -2.29, "r²SCAN": -2.26, "PBEsol": -2.18}, "parts_of_PBEsol's_change_eV": {"initial_state": -1.94, "final_state": -0.24}, "size_check_eV": -0.01}, {"atom": "O202", "which": "2.2 Å from the defect's centre", "place": "4.0 Å into the amorphous SiO₂ from interface 2", "bonds_angstrom": {"Si189": 1.591, "Si173": 1.738}, "bond_angles_degrees": [128], "iao_charge": -0.92, "O 1s shift, eV": {"HSE06": -2.34, "r²SCAN": -2.31, "PBEsol": -2.19}, "parts_of_PBEsol's_shift_eV": {"initial_state": -1.95, "final_state": -0.24}, "change_eV": {"HSE06": -2.46, "r²SCAN": -2.42, "PBEsol": -2.32}, "parts_of_PBEsol's_change_eV": {"initial_state": -2.11, "final_state": -0.21}, "size_check_eV": 0.0}], "near_atoms_angstrom": {"H252": [0.0, 0.0, 0.0], "Si173": [1.32, 0.7, -0.03], "O202": [2.04, -0.82, -0.46], "O242": [0.86, 1.62, 1.39], "O208": [1.05, 1.66, -1.37], "O229": [-2.01, -2.3, 0.39], "Si191": [-0.41, 2.37, 1.93], "O201": [-1.42, 2.73, 0.72], "O233": [2.94, 1.27, 0.23], "O249": [-2.26, -1.22, -2.0], "O213": [0.79, -1.3, 3.0], "O193": [0.28, -3.26, 1.28], "Si178": [-3.07, -1.76, -0.69], "O206": [-1.38, 1.54, 2.97], "Si177": [-1.0, -3.53, 0.34], "O239": [-3.76, -0.56, 0.09], "O221": [-1.46, 0.98, -3.39], "N2": [-2.24, -1.2, 4.38]}, "PBEsol's initial-state changes of the near atoms' lines, with no hole, eV": {"Si173 2p": -1.94, "O202 1s": -2.11, "O242 1s": -2.03, "O208 1s": -1.68, "O229 1s": -0.64, "Si191 2p": -1.24, "O201 1s": -0.81, "O233 1s": -1.72, "O249 1s": -0.59, "O213 1s": -0.37, "O193 1s": -0.49, "Si178 2p": -0.61, "O206 1s": -0.67, "Si177 2p": -0.53, "O239 1s": -0.61, "O221 1s": -0.57}}], "agreement_of_the_functionals_on_the_changes": {"margin": 0.1, "all methods": {"on_each_atom's_sign": {"agree": 6, "disagree": 0}, "on_each_pair's_order": {"agree": 14, "disagree": 0, "too_close_to_tell": 1}}, "r²SCAN against HSE06": {"on_each_atom's_sign": {"agree": 6, "disagree": 0}, "on_each_pair's_order": {"agree": 14, "disagree": 0, "too_close_to_tell": 1}, "mean_difference": 0.00833, "mean_absolute_difference_as_percent_of_the_mean_size": 1.0, "mean_absolute_difference_in_changes_between_atoms_as_percent_of_their_mean_size": 1.1}, "PBEsol against HSE06": {"on_each_atom's_sign": {"agree": 6, "disagree": 0}, "on_each_pair's_order": {"agree": 14, "disagree": 0, "too_close_to_tell": 1}, "mean_difference": 0.00167, "mean_absolute_difference_as_percent_of_the_mean_size": 6.3, "mean_absolute_difference_in_changes_between_atoms_as_percent_of_their_mean_size": 6.3}}, "median minutes for one hole on 32 CPUs, with each functional starting from the last one's orbitals": {"PBEsol": 2.6, "r²SCAN": 3.0, "HSE06": 13.4}, "run_times": ["single points of the ground state in VASP, in PBEsol, then r²SCAN, then HSE06, 3 runs (251 to 252 atoms): 1,236 to 1,630 s each on 32 vCPUs (AMD EPYC, Intel Xeon).", "single points with a core hole in VASP, in PBEsol, then r²SCAN, then HSE06, 16 runs (251 to 252 atoms): 831 to 1,960 s each on 32 vCPUs (AMD EPYC, Intel Xeon)."]}